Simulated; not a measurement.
{"material": "amorphous SiO₂/largely crystalline HfO₂ with an oxide layer of 75% Ag and 25% Sr", "family": "dipole layers between amorphous silica and largely crystalline hafnia", "design": {"dopant": "Ag", "codopant": "Sr", "share": 25}, "added_cations_1e14_per_cm2": {"Ag": 5.44, "Sr": 1.81}, "method": "Learned potentials made this structure. NEP89 quenched the two films, and PET-MAD relaxed them, and then, with every mass set to 25 u, melted the middle of the stack at 5000 K, held it at 3200 K for 4.5 ps, cooled it to 1400 K in 9 ps and then to 100 K, and relaxed it. r²SCAN at 500 eV (PAW, Γ point, dipole correction) then relaxed it for up to 12 steps, towards 0.12 eV/Å. Atoms tagged 0 stayed where the potentials put them, and those tagged 2 moved as one body. The undoped stacks' and crystalline oxides' values were calculated beforehand in the DFT code, with the same PAW files. A threshold shift is the vacuum step of a blank, which is the same stack with a layer of HfO₂, less this stack's.", "check_against_measurements": "This method missed its check: for six elements, differences between mean shifts were 0.32 V off, where 0.25 was allowed and predicting no change gives 0.44. That supports a large change's direction, and not its size. The other quantities are unchecked. No measured shift was compared for Ag. Measured with Sr alone, in other stacks: the most negative of five caps of unknown dose (Kirsch et al., Applied Physics Letters, 2008), whose shifts were 0.25 to 0.6 V in size (Sivasubramani et al., VLSI Symposium 2007).", "limits": "There is no silicon channel, gate metal or fixed charge, and the layer was put at the interface by hand. The potentials have no explicit long-range electrostatics. PET-MAD's energies favour large dipoles more than r²SCAN's do, so it probably exaggerates differences between layers. The slab's free faces can set its gap. The melt's height is fixed by an assumed volume for each oxide, which the added thickness mostly repeats.", "note": "This is one small glass. Its step scatters from glass to glass by 0.6 to 1.2 V, depending on the layer, so only the mean of many is a prediction. A state's shares are as the DFT code divides it among the atoms, and another division would give other shares.", "zero_of_the_shifts": "The blank only adds HfO₂ to HfO₂, which should shift nothing, yet its vacuum step lies 0.26 ± 0.05 V from that of the stack with no layer, for an unknown cause. So the zero of these shifts is unsure by about that much, and those from the blank were mostly more negative than the measured ones.", "threshold_shift_of_all_cells_V": {"mean": -1.051, "standard_error": 0.075, "cells": 123, "mean_from_the_stack_with_no_layer": -0.787}, "r2SCAN": {"vacuum_step_hafnia_less_silica_eV": 0.549, "slab_gap_eV": 2.127, "highest_filled_state_shares": {"O": 0.44, "Si": 0.01, "Hf": 0.02, "Ag": 0.53, "Sr": 0.0}, "lowest_empty_state_shares": {"O": 0.46, "Si": 0.05, "Hf": 0.04, "Ag": 0.43, "Sr": 0.01}, "threshold_shift_V": -1.003, "largest_force_left_eV_per_angstrom": 0.773, "dopants": {"Ag": {"effective_coordination_number": 2.66, "oxygen_bond_angstrom": 2.238, "share_of_its_oxygens_on_Si": 0.62, "share_of_its_oxygens_on_Hf": 0.62}, "Sr": {"effective_coordination_number": 4.89, "oxygen_bond_angstrom": 2.549, "share_of_its_oxygens_on_Si": 0.3, "share_of_its_oxygens_on_Hf": 0.8}}, "Si_O_Si_bridges": 44, "oxygens_on_one_Si": 8, "O_O_bonds": 0}, "structure_from_the_learned_potentials": {"cell_angstrom": [10.5, 10.5, 29.0], "elements": "O O Si Si Si O O O Si O O Si O O Si O Si O Si Si O O O O O Si O Si O O O O Si O Si Si O O Si O O O O Si O O O O O O Si O O Si O O O O O O Si O Si O Si Si O O O Si Si O O O O O O O Hf O O Hf O Hf O Hf Hf O Hf O Hf Hf O O Hf O O O Hf O O O O O O Hf O O Hf O O Hf O O Hf O Hf O Hf O Hf Hf Hf O Hf O Hf O O O Hf O O O O O O O O O Hf O O Hf O Ag Ag O O Sr Ag Ag Sr Ag O O Ag", "tags": "1110001110011001101110100001111000000010001001111010111100111110101110002211112111212211122112112221222112211121111121111221221112121211221111121111111111111", "positions_angstrom": [[1.629, 7.574, 12.149], [9.827, 0.703, 10.536], [2.28, 6.264, 11.434], [5.177, 0.056, 6.984], [10.236, 8.836, 7.37], [8.065, 0.122, 8.683], [9.405, 2.847, 13.952], [3.446, 8.814, 15.428], [5.818, 0.738, 12.797], [1.141, 4.42, 7.763], [4.697, 5.555, 5.803], [9.211, 3.899, 12.683], [7.213, 0.444, 13.498], [2.021, 5.082, 5.399], [1.091, 3.98, 6.197], [3.935, 6.535, 11.324], [4.717, 8.989, 14.456], [6.965, 6.523, 6.947], [9.053, 10.026, 9.794], [4.66, 3.904, 9.316], [1.549, 6.296, 9.877], [5.476, 10.496, 8.547], [7.888, 6.903, 9.301], [4.266, 1.364, 6.585], [8.49, 2.088, 6.954], [3.159, 6.142, 5.929], [2.283, 10.496, 5.613], [5.148, 10.062, 10.034], [1.998, 5.007, 12.352], [1.762, 1.87, 10.566], [5.684, 8.532, 10.041], [9.384, 10.019, 6.574], [2.674, 8.983, 6.127], [4.204, 9.258, 6.704], [2.622, 1.268, 6.597], [8.585, 3.684, 6.61], [8.774, 4.814, 7.791], [2.877, 6.382, 7.516], [2.913, 1.338, 9.559], [6.706, 0.15, 6.378], [2.934, 7.616, 5.245], [1.292, 8.655, 6.958], [0.535, 1.105, 12.745], [8.154, 0.487, 7.105], [1.854, 2.555, 6.018], [8.218, 8.988, 10.747], [3.215, 4.582, 9.336], [4.627, 10.322, 13.463], [4.18, 2.319, 9.295], [9.471, 7.399, 7.177], [6.051, 3.768, 12.181], [7.084, 4.106, 6.02], [7.63, 4.769, 16.538], [0.294, 1.768, 11.296], [5.886, 0.392, 11.194], [6.635, 6.888, 11.655], [10.009, 3.853, 5.764], [5.543, 4.683, 8.167], [6.082, 9.186, 15.321], [9.583, 5.366, 13.114], [7.097, 7.801, 10.404], [5.56, 3.977, 10.649], [10.439, 1.61, 14.184], [2.164, 1.002, 8.157], [5.18, 6.558, 12.367], [2.068, 5.464, 8.58], [10.082, 3.2, 11.449], [3.521, 10.415, 10.183], [5.391, 2.373, 12.819], [8.352, 6.4, 7.809], [6.032, 5.204, 6.693], [10.206, 9.215, 8.95], [9.392, 3.276, 22.11], [1.886, 10.137, 21.492], [10.184, 1.721, 20.13], [9.793, 6.586, 18.05], [4.684, 0.339, 17.596], [5.119, 3.535, 18.819], [3.329, 8.537, 21.94], [6.447, 9.225, 19.373], [7.71, 4.263, 20.14], [6.222, 9.669, 17.414], [9.971, 8.621, 23.755], [5.88, 3.572, 20.794], [1.917, 1.542, 23.416], [3.098, 1.501, 21.754], [3.88, 2.017, 18.393], [4.986, 5.64, 20.875], [2.346, 3.479, 16.021], [4.146, 3.319, 21.906], [8.703, 1.358, 21.906], [9.999, 8.528, 17.562], [2.178, 10.202, 18.262], [6.827, 4.693, 22.651], [6.003, 0.073, 20.928], [1.944, 3.109, 17.906], [9.783, 6.971, 21.869], [7.229, 7.684, 23.681], [5.954, 6.557, 22.73], [4.769, 1.481, 20.186], [9.897, 10.112, 21.615], [1.522, 3.493, 21.617], [1.998, 8.589, 23.57], [6.746, 2.066, 21.836], [9.988, 0.047, 18.109], [0.643, 6.863, 23.33], [1.74, 6.752, 21.631], [2.258, 1.712, 19.901], [5.516, 7.342, 19.679], [2.31, 4.972, 19.898], [1.909, 4.968, 23.639], [0.836, 0.017, 19.739], [7.43, 0.841, 16.945], [4.912, 7.938, 17.674], [8.149, 9.673, 14.856], [8.881, 8.109, 14.066], [8.736, 5.18, 21.871], [2.053, 6.837, 17.926], [0.846, 3.418, 19.618], [5.438, 5.052, 13.004], [1.061, 6.583, 19.624], [3.04, 5.113, 21.931], [0.529, 3.325, 23.311], [4.095, 2.808, 16.397], [8.399, 8.48, 22.276], [9.913, 1.36, 23.598], [2.951, 8.511, 17.554], [10.166, 5.087, 20.072], [4.896, 7.634, 13.538], [7.396, 10.274, 22.274], [8.727, 1.527, 18.37], [9.933, 5.151, 23.651], [0.936, 8.566, 16.277], [5.413, 8.328, 21.493], [7.435, 6.938, 21.192], [3.396, 8.087, 19.913], [3.959, 6.704, 22.992], [4.324, 10.461, 22.178], [8.188, 8.848, 16.764], [6.725, 6.233, 18.55], [8.416, 5.142, 18.402], [7.696, 0.95, 19.881], [2.732, 5.261, 15.522], [0.705, 10.21, 23.204], [9.731, 0.425, 14.975], [7.588, 2.738, 15.823], [8.312, 6.224, 15.079], [9.593, 3.35, 18.142], [1.266, 2.153, 14.943], [1.24, 6.827, 14.486], [1.557, 9.077, 10.571], [3.143, 3.297, 12.856], [5.19, 5.156, 16.909], [1.932, 0.136, 15.761], [7.637, 3.693, 12.251], [0.341, 8.533, 19.486], [9.746, 7.414, 12.032]]}, "structure_after_r2SCAN": {"cell_angstrom": [10.5, 10.5, 29.0], "elements": "O O Si Si Si O O O Si O O Si O O Si O Si O Si Si O O O O O Si O Si O O O O Si O Si Si O O Si O O O O Si O O O O O O Si O O Si O O O O O O Si O Si O Si Si O O O Si Si O O O O O O O Hf O O Hf O Hf O Hf Hf O Hf O Hf Hf O O Hf O O O Hf O O O O O O Hf O O Hf O O Hf O O Hf O Hf O Hf O Hf Hf Hf O Hf O Hf O O O Hf O O O O O O O O O Hf O O Hf O Ag Ag O O Sr Ag Ag Sr Ag O O Ag", "tags": "1110001110011001101110100001111000000010001001111010111100111110101110002211112111212211122112112221222112211121111121111221221112121211221111121111111111111", "positions_angstrom": [[1.777, 7.604, 12.204], [9.809, 0.792, 10.48], [2.326, 6.301, 11.381], [5.177, 0.056, 6.984], [10.236, 8.836, 7.37], [8.065, 0.122, 8.683], [9.463, 2.802, 13.844], [3.505, 8.661, 15.369], [5.798, 0.809, 12.808], [1.141, 4.42, 7.763], [4.697, 5.555, 5.803], [9.24, 3.938, 12.67], [7.168, 0.591, 13.572], [2.021, 5.082, 5.399], [1.091, 3.98, 6.197], [3.974, 6.52, 11.231], [4.741, 8.975, 14.386], [6.965, 6.523, 6.947], [9.097, 10.04, 9.776], [4.664, 3.9, 9.309], [1.554, 6.278, 9.878], [5.476, 10.496, 8.547], [7.901, 6.958, 9.273], [4.266, 1.364, 6.585], [8.49, 2.088, 6.954], [3.159, 6.142, 5.929], [2.283, 10.496, 5.613], [5.161, 10.12, 10.061], [2.051, 5.027, 12.291], [1.747, 1.998, 10.445], [5.731, 8.604, 10.1], [9.384, 10.019, 6.574], [2.674, 8.983, 6.127], [4.204, 9.258, 6.704], [2.622, 1.268, 6.597], [8.585, 3.684, 6.61], [8.774, 4.814, 7.791], [2.877, 6.382, 7.516], [2.929, 1.343, 9.545], [6.706, 0.15, 6.378], [2.934, 7.616, 5.245], [1.292, 8.655, 6.958], [0.662, 1.246, 12.592], [8.154, 0.487, 7.105], [1.854, 2.555, 6.018], [8.269, 9.034, 10.76], [3.221, 4.564, 9.298], [4.604, 10.347, 13.434], [4.202, 2.318, 9.275], [9.471, 7.399, 7.177], [6.078, 3.81, 12.165], [7.084, 4.106, 6.02], [7.806, 4.548, 16.369], [0.279, 1.903, 11.133], [5.908, 0.478, 11.207], [6.678, 6.856, 11.576], [10.009, 3.853, 5.764], [5.543, 4.683, 8.167], [6.108, 9.165, 15.236], [9.656, 5.364, 13.166], [7.16, 7.862, 10.407], [5.578, 3.982, 10.635], [10.49, 1.599, 14.086], [2.164, 1.002, 8.157], [5.227, 6.581, 12.269], [2.068, 5.464, 8.58], [10.057, 3.304, 11.356], [3.54, 10.473, 10.242], [5.373, 2.44, 12.82], [8.352, 6.4, 7.809], [6.032, 5.204, 6.693], [10.206, 9.215, 8.95], [9.6, 3.049, 21.943], [2.094, 9.909, 21.324], [10.35, 1.498, 19.944], [10.031, 6.317, 17.879], [4.839, -0.076, 17.655], [5.319, 3.271, 18.649], [3.537, 8.31, 21.773], [6.778, 8.954, 19.268], [7.92, 3.996, 19.953], [6.442, 9.358, 17.335], [10.179, 8.393, 23.588], [6.101, 3.317, 20.646], [2.125, 1.314, 23.249], [3.306, 1.273, 21.586], [4.085, 1.723, 18.283], [5.198, 5.41, 20.703], [2.692, 3.124, 15.869], [4.354, 3.091, 21.739], [8.912, 1.13, 21.738], [10.112, 8.282, 17.392], [2.291, 10.07, 18.051], [7.036, 4.466, 22.484], [6.214, -0.155, 20.787], [2.234, 2.908, 17.736], [9.991, 6.743, 21.702], [7.438, 7.456, 23.514], [6.162, 6.33, 22.563], [4.968, 1.266, 20.074], [10.105, 9.884, 21.448], [1.73, 3.265, 21.45], [2.206, 8.361, 23.403], [6.953, 1.822, 21.704], [10.135, -0.201, 17.965], [0.851, 6.636, 23.163], [1.948, 6.525, 21.464], [2.444, 1.482, 19.74], [5.843, 7.078, 19.56], [2.497, 4.771, 19.683], [2.117, 4.74, 23.472], [0.995, -0.208, 19.593], [7.616, 0.536, 16.774], [5.204, 7.65, 17.541], [8.128, 9.68, 14.746], [8.38, 8.161, 13.674], [8.945, 4.953, 21.704], [2.249, 6.744, 17.712], [1.073, 3.188, 19.438], [5.46, 5.098, 12.965], [1.224, 6.348, 19.426], [3.248, 4.886, 21.764], [0.737, 3.098, 23.144], [4.374, 2.284, 16.239], [8.607, 8.252, 22.109], [10.121, 1.133, 23.431], [3.286, 8.378, 17.638], [10.354, 4.842, 19.898], [4.897, 7.68, 13.397], [7.604, 10.046, 22.107], [8.918, 1.308, 18.209], [10.141, 4.924, 23.484], [0.823, 8.359, 15.944], [5.622, 8.101, 21.326], [7.624, 6.707, 21.013], [3.652, 7.958, 19.707], [4.167, 6.476, 22.824], [4.533, 10.234, 22.011], [8.334, 8.542, 16.54], [7.023, 6.003, 18.409], [8.668, 4.865, 18.217], [7.859, 0.76, 19.711], [3.234, 4.877, 15.388], [0.913, 9.983, 23.037], [9.81, 0.3, 14.703], [7.363, 2.524, 15.933], [8.153, 6.162, 14.867], [9.859, 3.094, 17.954], [1.312, 2.039, 14.887], [1.812, 6.625, 14.596], [1.773, 9.784, 12.366], [3.246, 3.393, 12.774], [5.39, 5.003, 16.824], [1.809, -0.13, 15.702], [7.657, 3.745, 12.257], [0.577, 8.303, 19.316], [10.136, 7.748, 12.64]]}, "run_times": ["melt and quench of 2 cells with the learned potential PET-MAD, 64 runs (157 atoms): 2,708 to 5,599 s each on 4 vCPUs (AMD EPYC, Intel Xeon).", "r²SCAN relaxation, 125 runs (157 atoms): 108 to 845 s each on 16 vCPUs (AMD EPYC, Intel Xeon).", "HSE06 single point, 4 runs (157 atoms): 424 to 968 s each on 16 vCPUs (AMD EPYC, Intel Xeon)."]}